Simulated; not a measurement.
{"fragment": "CH3C(C)CH2", "formula": "C4H5", "face": "Al₃Ta(110)", "about": "Part of a network of reactions for the thermal atomic layer deposition of Al3Ta on itself. The slab was cut from the crystal at rev-vdW-DF2's lattice (a = 3.846, c = 8.550 Å), and is 8.1 Å thick, with its lowest 57% of atoms held and Al outermost. In rev-vdW-DF2 it had the lowest surface energy of 23 endings of 9 low-index faces that aren't polar, each in its smallest cell, at chemical potentials midway between those of the film's equilibria with its two neighbouring solids. In rev-vdW-DF2's tests of this slab with Cl, CO and an adatom, a finer k-mesh than the energies' moved an energy of adsorption by up to 0.01 eV (0.7%), a wider cell (where the site was the same) by 0.01 eV (0.6%), and more held layers by 0.04 eV (2.3%), where the percentages are of those energies' mean size.", "method": "Plane-wave PAW DFT. rev-vdW-DF2 made the structures and vibrations, from starts that learned potentials proposed, and r²SCAN+rVV10, optB88-vdW and RPBE are single points on those structures. optB88-vdW is close kin to rev-vdW-DF2, so their agreement shows little, and RPBE has no dispersion, so it binds large fragments too weakly. A star marks what is adsorbed. Each fragment is alone in its cell on a clean face, where a film that grows is crowded and rough. Energies are electronic, with no zero-point energy unless they say so. The slab is Al66Ta18, with its lowest 48 atoms held, in a cell of 1.40 nm² by 25 Å, with a dipole correction. Its k-mesh is 2×2 shifted for structures and 3×3 for energies, which are extrapolated from a Gaussian smearing of 0.2 eV. Each energy had a search for lower electronic states. rev-vdW-DF2's also tested for a magnet, and the other methods have spin only where it found one. Free molecules and solids were relaxed in rev-vdW-DF2 too, in cells and meshes of their own, and each method has one cutoff for them and the slab. Atoms count as bonded within 1.22 times the sum of their covalent radii plus 0.1 Å, and hollows of different stacking aren't told apart. Wavenumbers are with the slab held still, so by the reduced mass the stretch of a bond to one of its atoms is too low, by up to about half where that atom is much the lighter.", "search": "The learned potential PET-MAD relaxed 112 starts, which were made by docking it at random sites. It then tried 64 changes to the lowest. Another learned potential relaxed 144 more starts. DFT relaxed 5 of the proposed structures.", "known_errors": ["Against 9 binding energies of H, O and small molecules on Ru, Rh and Ir, derived from measurements, the mean absolute error was 0.33 eV (29% of the mean size) in rev-vdW-DF2, 0.49 (43%) in r²SCAN+rVV10, 0.33 (29%) in optB88-vdW and 0.29 (25%) in RPBE. In rev-vdW-DF2, all of them were too strong. RPBE's error is mostly that of NH₃ and two alkanes, which it binds too weakly or not at all. In rev-vdW-DF2, 7 differences between them of over 0.2 eV (0.61 on average) were 25% off, and 100% had the right sign. So rev-vdW-DF2 missed our pass mark (0.2 eV and 25%, with differences under 50% off and 85% right in sign). Trends between faces are barely tested. No measured case had a halogen, a precursor or a large ligand, or was on Mo or a compound.", "A random 75 early fragments were searched again, about three times as hard and from another seed. In rev-vdW-DF2 that found a state over 0.1 eV lower (3% of a mean formation energy) in 6 of them, by at most 0.8 eV. The larger ones among them had had about 50 to 65 starts on PET-MAD, where later ones have 112."], "first_starts_that_became_something_else_on_PET-MAD": {"cyclo[C(CH3)CCH2]*": 8}, "formation_energy_eV": {"reaction": "4 CH4(g) → CH3C(C)CH2* + 5.5 H2(g)", "rev-vdW-DF2": 4.06, "r²SCAN+rVV10": 4.63, "optB88-vdW": 3.97, "RPBE": 5.36, "range": "1.39 eV, 31% of their mean size (0.66 eV without RPBE)", "signs": "agree"}, "in_rev-vdW-DF2": {"bonded": "C to 2 Al and 1 Ta; C to 1 Al", "bonds_to_the_slab_Å": {"C1–Al(s)": [1.95, 1.97], "C1–Ta(s)": [2.45], "C3–Al(s)": [2.09]}, "own_bonds_Å": {"C1–C2": 1.4, "C2–C3": 1.49, "C3–H4": 1.1, "C3–H5": 1.1, "C2–C6": 1.52, "C6–H7": 1.1, "C6–H8": 1.1, "C6–H9": 1.11}, "bader_charge_e": -2.18, "bader_charges_e": {"C1": -1.58, "C2": -0.04, "C3": -0.56, "H4": -0.0, "H5": 0.0, "C6": -0.01, "H7": -0.01, "H8": -0.0, "H9": 0.03}, "work_function_eV": {"clean": 4.01, "with_it": 3.94}, "d_band_centre_of_the_bonded_atoms_when_clean_eV": 0.47, "largest_move_of_a_slab_atom_Å": 0.3, "poses_and_their_eV_above_it_on_the_structures_mesh": [["C to 2 Al and 1 Ta; C to 1 Al", 0.0], ["C to 2 Al and 1 Ta; C to 1 Al", 0.08], ["C to 2 Al and 1 Ta", 0.2], ["C to 2 Al and 1 Ta; C to 1 Al (×2)", 0.27]], "structure_Å": "C1 0.00 0.00 0.91; C2 -0.03 -1.16 1.71; C3 -1.23 -1.99 1.99; H4 -2.16 -1.40 1.97; H5 -1.15 -2.55 2.93; C6 1.19 -1.54 2.51; H7 1.27 -2.62 2.72; H8 2.13 -1.18 2.06; H9 1.09 -1.04 3.50; Ta(s) 0.07 -1.13 -1.26; Al(s) -1.45 1.01 0.09; Al(s) 1.50 1.01 0.14; Al(s) -1.32 -3.16 0.27"}, "run_times": ["a search for a fragment's poses with the learned potential PET-MAD (93 atoms): 751 s on 16 vCPUs (AMD EPYC).", "relaxations with a learned potential, and not DFT (93 atoms): 31 s on one shared H100.", "rev-vdW-DF2 relaxation of a slab, 6 runs (84 to 93 atoms): 35 to 392 s each on 16 vCPUs (AMD EPYC, Intel Xeon).", "rev-vdW-DF2 single point on a slab, with a search for lower electronic states, 3 runs (84 to 93 atoms): 18 to 630 s each on 16 vCPUs (AMD EPYC, Intel Xeon).", "r²SCAN+rVV10 single point on a slab, with a search for lower electronic states, 2 runs (84 to 93 atoms): 126 to 143 s each on 16 vCPUs (AMD EPYC).", "optB88-vdW single point on a slab, with a search for lower electronic states, 2 runs (84 to 93 atoms): 29 to 49 s each on 16 vCPUs (AMD EPYC).", "RPBE single point on a slab, with a search for lower electronic states, 2 runs (84 to 93 atoms): 28 to 73 s each on 16 vCPUs (AMD EPYC, Intel Xeon).", "rev-vdW-DF2 force constants of an adsorbate by finite differences in the DFT code, 2 runs (93 atoms): 434 to 474 s each on 16 vCPUs (AMD EPYC)."]}